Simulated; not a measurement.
{"formula": "Na5(CN2)3", "space_group": "Im-3m", "property": "orbital make-up of the electronic states", "method": {"name": "r²SCAN, with Löwdin's projections of the states", "program": "our DFT code", "known_error": "In our tests on 61 crystals, our DFT code and VASP agreed within 0.05 eV on a centre and 1 point on a share nine times in ten, but another choice of orbitals often changes a share by 10 to 60% of itself, and typically moves a centre by 0.1 eV, or by 0.3 for an early metal's d and 0.7 for a metal's p."}, "notes": ["Our DFT code projects the states on free atoms' orbitals, made orthogonal by Löwdin's method, and our own script averages over energy, so counts and shares are approximate.", "A shell's centre is the mean energy of the middle 80% of its filled states, over all its element's atoms, and its marks are the means around their 10% and 90% points. Its count includes its share of the bonds, so a formally empty shell has one too.", "What a shell has below the lowest energy that is counted, as in the 2s bands of N, O and F, is left out, so its count can be short.", "Energies are from the Fermi level, and states are counted down to −12 eV. A shell may have gaps between its marks, so its centre is a mean and needn't be a level. Weight in a distant band can pull a mark far out, and the centre too.", "Densities of states are of both spins, and are converged to about 5%, except beside narrow peaks and in dips. Those at the Fermi level are averaged over about 0.1 eV, so beside a steep edge they take in its tail.", "The rest of the states lies in shells that aren't named, such as most elements' outer s, or in no orbital, as between the atoms. Most metals' empty p shells aren't projected on, so their neighbours' counts and shares take in part of that weight.", "The remaining notes are on the crystal's structure and ground state.", "Without a U, r²SCAN can turn an insulating salt or complex with moments into a metal."], "caution": "The crystal's structure or ground state is in some doubt; see the notes after the results.", "values": {"filled_shells": {"C 2p": {"electrons_per_atom": 2.0, "centre_eV": -4.55, "lower_mark_eV": -5.2, "upper_mark_eV": -4.0}, "N 2p": {"electrons_per_atom": 4.0, "centre_eV": -2.8, "lower_mark_eV": -5.3, "upper_mark_eV": -0.3}}, "states_at_the_fermi_level_per_eV_per_atom": 0.36, "mean_states_per_eV_per_atom_in_ranges_from_the_fermi_level": {"−1.5 to 0 eV": 0.52, "−0.3 to 0 eV": 0.57, "0 to 0.3 eV": 0.24, "0 to 1.5 eV": 0.048}, "shares_at_the_fermi_level_percent": {"N 2p": 97, "the rest": 2}, "states_at_the_fermi_level_per_eV_per_atom_of_its_element": {"C 2p": 0.004, "N 2p": 0.82}}, "structure": {"cell": {"a": 7.163}, "sites": [["Na", "2a", 0, 0, 0], ["Na", "8c", 0.25, 0.25, 0.25], ["C", "6b", 0, 0.5, 0.5], ["N", "12e", 0.3285, 0, 0]], "relaxed_in": "r²SCAN", "starting_structure": "a calculated one from the Materials Project"}, "ground_state": {"method": "r²SCAN", "program": "our DFT code", "energy_above_hull_meV_per_atom": 70, "magnetic_order": "ferromagnetic", "kind_of_order_is_decided_in_this_method": false}, "notes_on_the_results": {"notes": ["Within 1.5 eV of the Fermi level the density of states, per eV and atom and averaged over about 0.1 eV, is highest (0.90) at −0.55 eV. It stays above half of that from −0.97 to −0.08 eV. Within 1.5 eV of the Fermi level it is lowest (0.000) at the upper end of that range.", "The remaining notes are on the crystal's structure and ground state.", "The magnetic order is undecided, since no order with opposed spins was tried. DFT often gives a metal weak moments that the real one lacks, so this one's may not be real."]}, "run_times": {"this_property": ["Our DFT code, r²SCAN single point with density of states (14 atoms, 7×7×7 k-mesh, 13×13×13 k-mesh for the density of states, spin-polarised): 15 s on 16 vCPUs (AMD EPYC)."]}}